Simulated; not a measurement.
{"formula": "In4GeSb2Te", "space_group": "I-42m", "property": "lattice thermal conductivity", "of": {"temperature_K": 600}, "method": {"name": "the phonons' Boltzmann equation with three-phonon, four-phonon and isotope scattering, and wave-like tunnelling between branches, on forces from r²SCAN+rVV10", "program": "The DFT code, phono3py 4.13 and FourPhonon 1.3, with our own scripts for the force constants", "known_error": "In our test of r²SCAN near 300 K on 44 crystals that are bonded in three dimensions, it lay typically 13% above single crystals' measured values and 50% above polycrystals', and one in ten was off by a factor of 2."}, "notes": ["The crystal is taken as perfectly ordered, and any mixing of its elements on one kind of site, as in a solid solution, would usually lower the conductivity, and greatly if their masses differ widely.", "The conductivity is a mean over directions, for the perfect lattice as it is at 0 K, whether or not that survives to this temperature.", "The force constants were fitted to the forces in 140 randomly displaced supercells, without the long-range forces of Born charges, for which the crystal's gap in r²SCAN+rVV10 is too narrow.", "The strongest bonds set the cubic forces' share, which says little of a loosely held atom.", "The carriers' medians are weighted by the heat that each mode carries, and that of the free path needn't be the product of the other two. These medians follow whichever modes still carry the heat, so more scattering can raise them.", "Branches are counted from the lowest at each wavevector.", "The phonons' mesh has 1,210 wavevectors, and a listed mode's share of the heat is that of all its equivalent wavevectors together. The modes nearest Γ also stand for the longer waves that the mesh misses, so their shares, and those of the lowest frequencies, depend on the mesh. The four-phonon rates are sampled at random, so the lifetime and share of a mode that is scattered mostly that way can be far off.", "Tunnelling between branches is in the conductivity, and is left out of the shares of the heat and of the medians.", "The grains' walls are taken to scatter every phonon. The values by axis within one grain have the bulk crystal's tunnelling.", "Wavevectors q are in the reciprocal axes of the conventional cell.", "The values leave out spin–orbit coupling.", "The remaining notes are on the crystal's structure and ground state.", "Without spin–orbit coupling, a narrow gap in r²SCAN+rVV10 of a compound of Sb, Te, Hg or Tl can be too wide as well as too narrow.", "With spin–orbit coupling a gap in r²SCAN+rVV10 is usually too narrow, so it needn't be nearer the real one than the gap without."], "caution": "Some of these results are doubtful; see the notes after them.", "values": {"conductivity_W_per_m_K": 2.6, "conductivity_by_axis_W_per_m_K": {"a": 2.7, "b": 2.7, "c": 2.5}, "isotopically_pure_conductivity_W_per_m_K": 2.6, "conductivity_in_100_nm_grains_W_per_m_K": 1.6, "conductivity_by_axis_within_one_100_nm_grain_W_per_m_K": {"a": 1.6, "b": 1.6, "c": 1.5}, "frequency_below_which_heat_is_carried_in_100_nm_grains_cm-1": {"50%": 36, "90%": 87}, "percent_of_heat_by_the_lowest_three_branches_in_100_nm_grains": 57, "lattice_thermal_diffusivity_mm2_per_s": 2.1, "isochoric_heat_capacity_MJ_per_m3_K": 1.23, "heat_carriers": {"median_free_path_nm": 57, "median_speed_km_per_s": 1.8, "median_lifetime_ps": 32, "percent_of_heat_capacity_that_carries_half_the_heat": 0.99}, "frequency_below_which_heat_is_carried_cm-1": {"50%": 28, "90%": 70}, "percent_of_heat_by_frequency_cm-1": {"0 to 20": 31, "20 to 30": 22, "30 to 40": 18, "40 to 50": 6, "50 to 60": 7, "60 to 70": 4, "70 to 80": 3, "80 to 90": 2, "90 to 100": 2, "over 100": 4}, "percent_of_heat_by_branch": {"1": 28, "2": 23, "3": 20, "4": 3, "5": 2, "6": 4, "7 to 24": 19}, "modes_that_carry_the_most_heat": [{"branch": 3, "at": "q = (1/11, 0, 0)", "equivalent_wavevectors": 4, "frequency_cm-1": 16, "speed_km_per_s": 3.4, "lifetime_ps": 120, "percent_of_heat": 5.0}, {"branch": 3, "at": "q = (1/11, 0, 1/5)", "equivalent_wavevectors": 8, "frequency_cm-1": 26, "speed_km_per_s": 3.5, "lifetime_ps": 38, "percent_of_heat": 3.1}, {"branch": 3, "at": "q = (0, 0, 1/5)", "equivalent_wavevectors": 2, "frequency_cm-1": 18, "speed_km_per_s": 3.4, "lifetime_ps": 120, "percent_of_heat": 2.9}, {"branch": 1, "at": "q = (1/11, 0, 1/5)", "equivalent_wavevectors": 8, "frequency_cm-1": 11, "speed_km_per_s": 1.5, "lifetime_ps": 180, "percent_of_heat": 2.7}, {"branch": 1, "at": "q = (1/11, 0, 0)", "equivalent_wavevectors": 4, "frequency_cm-1": 10, "speed_km_per_s": 2.1, "lifetime_ps": 160, "percent_of_heat": 2.6}, {"branch": 2, "at": "q = (1/11, 0, 0)", "equivalent_wavevectors": 4, "frequency_cm-1": 10, "speed_km_per_s": 2.1, "lifetime_ps": 160, "percent_of_heat": 2.6}, {"branch": 3, "at": "q = (1/11, 1/11, 0)", "equivalent_wavevectors": 4, "frequency_cm-1": 25, "speed_km_per_s": 3.6, "lifetime_ps": 55, "percent_of_heat": 2.3}, {"branch": 2, "at": "q = (1/11, 0, 1/5)", "equivalent_wavevectors": 8, "frequency_cm-1": 15, "speed_km_per_s": 2.1, "lifetime_ps": 66, "percent_of_heat": 1.9}], "heat_capacity_weighted_anharmonic_linewidth_percent_of_frequency": 3.7, "cubic_forces_at_classical_thermal_displacements_percent_of_harmonic": 27, "four_phonon_percent_of_heat_carrying_phonons_scattering": 30, "tunnelling_percent_of_conductivity": 5}, "structure": {"cell": {"a": 6.442, "c": 12.903}, "sites": [["In", "8i", 0.2283, 0.2283, 0.1225], ["Ge", "2a", 0, 0, 0], ["Sb", "4d", 0, 0.5, 0.25], ["Te", "2b", 0, 0, 0.5]], "relaxed_in": "r²SCAN+rVV10", "starting_structure": "a calculated one from the Materials Project"}, "ground_state": {"method": "r²SCAN+rVV10", "program": "dft", "energy_above_hull_meV_per_atom": 6, "magnetic_order": "none"}, "notes_on_the_results": {"notes": ["The conductivity would be 53% higher without four-phonon scattering, and unchanged in the relaxation-time approximation.", "Our own correction for the longest sound waves, which phono3py's mesh samples poorly, gives 12% of the conductivity.", "Tunnelling isn't calculated again for the mean values without four-phonon scattering, with one isotope of each element and in grains, but is held at 0.13 W/(m K).", "By the fitted force constants, the lowest optical mode at Γ is 38 cm⁻¹, moving the atoms mostly perpendicular to c, with 62% of its kinetic energy on In, 20% on Sb and 13% on Te; and the lowest mode of the waves that double the cell, at q = (1/2, 1/2, 0), is 28 cm⁻¹, moving the atoms mostly perpendicular to c, with 52% of its kinetic energy on In and 48% on Sb. Under 40 cm⁻¹ the fit can be off by tens of cm⁻¹, and can hide a weak instability.", "A separate calculation of its harmonic spectrum, by frozen waves, found no imaginary mode at its own wavevectors."]}, "run_times": {"this_property": ["Drawing of randomly displaced supercells: 1 s on 4 vCPUs (AMD EPYC).", "r²SCAN+rVV10 single point, 144 runs: from 11 s (32 atoms, 12 k-points) to 74 s (40 atoms, 60 k-points) on 16 vCPUs, summing to 59 min.", "phono3py and FourPhonon, phonon Boltzmann transport with three-phonon scattering and randomly sampled four-phonon processes, after a fit of force constants to given forces (8 atoms, 1,210 three-phonon q-points): 3.0 min on 16 vCPUs (Intel Xeon).", "Together these used 16 vCPU-hours."]}}